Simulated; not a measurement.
{"material": "amorphous SiO₂/largely crystalline HfO₂ with an oxide layer of 50% Ce and 50% Yb, at 3.6×10¹⁴ cations/cm²", "family": "thinner and thicker dipole layers between amorphous silica and largely crystalline hafnia", "design": {"dopant": "Ce", "codopant": "Yb", "share": 50, "cations": 4}, "added_cations_1e14_per_cm2": {"Ce": 1.81, "Yb": 1.81}, "method": "Learned potentials made this structure. NEP89 quenched the two films, and PET-MAD relaxed them, and then, with every mass set to 25 u, melted the middle of the stack at 5000 K, held it at 3200 K for 4.5 ps, cooled it to 1400 K in 9 ps and then to 100 K, and relaxed it. r²SCAN in VASP at 420 eV (PAW, Γ point, dipole correction) then relaxed it for up to 12 steps, towards 0.12 eV/Å. Atoms tagged 0 stayed where the potentials put them, and those tagged 2 moved as one body. A threshold shift is the vacuum step of a blank, which is the same stack with a layer of HfO₂, less this stack's. The learned potential is poor for open 4f shells, so it melted Lu in place of Yb, and only the DFT relaxation tells the two apart. There Yb is trivalent, with its 4f electrons held in the core, so their levels are left out of the gap. Our DFT code has no PAW file of Eu, Gd or Yb with 4f in the core, so VASP calculated these cells. The undoped ones are our DFT code's. The blank's layer has as many cations as this one. What HSE06 adds to the blank is taken from a blank with eight. No cell was tested for whether bonds still join the silica to the hafnia.", "check_against_measurements": "At this dose the method failed its check. With La, Al and Y, mean shifts from the blank were 0.165 V off, where predicting no shift gives 0.166, though the three came out in the measured order. From the stack with no layer, which wasn't the check's zero, they were 0.05 V off. The measured values were interpolated or scaled from other doses, and the other elements and quantities are unchecked at this one. No measured shift was compared for Ce. No measured shift was compared for Yb.", "limits": "There is no silicon channel, gate metal or fixed charge, and the layer was put at the interface by hand. The potentials have no explicit long-range electrostatics. PET-MAD's energies favour large dipoles more than r²SCAN's do, so it probably exaggerates differences between layers. The slab's free faces can set its gap. The melt's height is fixed by an assumed volume for each oxide, which the added thickness mostly repeats.", "note": "This is one small glass. Its step scatters from glass to glass by 0.6 to 1.2 V, depending on the layer, so only the mean of many is a prediction. A state's shares are of its weight inside VASP's PAW spheres, and another division would give other shares.", "zero_of_the_shifts": "The blank only adds HfO₂ to HfO₂, which should shift nothing, yet its vacuum step lies 0.21 ± 0.05 V from that of the stack with no layer, for an unknown cause. So the zero of these shifts is unsure by about that much, and those from the blank were mostly more negative than the measured ones.", "threshold_shift_of_all_cells_V": {"mean": -0.228, "standard_error": 0.074, "cells": 122, "mean_from_the_stack_with_no_layer": -0.015}, "r2SCAN": {"vacuum_step_hafnia_less_silica_eV": -0.957, "slab_gap_eV": 1.856, "highest_filled_state_shares": {"O": 0.93, "Si": 0.0, "Hf": 0.03, "Yb": 0.02, "Ce": 0.02}, "lowest_empty_state_shares": {"O": 0.01, "Si": 0.0, "Hf": 0.0, "Yb": 0.0, "Ce": 0.99}, "threshold_shift_V": 0.293, "largest_force_left_eV_per_angstrom": 0.117, "dopants": {"Ce": {"effective_coordination_number": 3.63, "oxygen_bond_angstrom": 2.151, "share_of_its_oxygens_on_Si": 0.38, "share_of_its_oxygens_on_Hf": 0.75}, "Yb": {"effective_coordination_number": 4.79, "oxygen_bond_angstrom": 2.147, "share_of_its_oxygens_on_Si": 0.56, "share_of_its_oxygens_on_Hf": 0.44}}, "Si_O_Si_bridges": 41, "oxygens_on_one_Si": 13, "O_O_bonds": 0}, "structure_from_the_learned_potentials": {"cell_angstrom": [10.5, 10.5, 28.0], "elements": "O Si Si O Si Si O O O O O O O O Si Si O Si O O Si O Si O O O O O O O O O Si Si Si Si O Si O O O O O O O O O Si Si Si O O Si O Si Si Si O O Si O Si O O O O O O O O Si O O O O Hf O Hf Hf O O Hf O O Hf O O O O O O O O O Hf O O O O Hf Hf O Hf Hf Hf O O Hf O Hf O O Hf Hf Hf O Hf O Hf Hf O Hf O O O O O O O O O O O O Hf O O Hf O O Hf Hf O O O Yb O Yb Ce O O O Ce O O", "tags": "00111101010010011110101010000111100000111001111110000100010111100000100121211221211121122222111212121221122221222221121211111112212111122221121211111111111", "positions_angstrom": [[3.792, 8.636, 7.725], [7.759, 6.128, 5.992], [8.776, 0.924, 8.742], [3.848, 9.209, 12.308], [10.218, 8.842, 8.814], [10.485, 9.251, 11.926], [2.529, 9.743, 5.796], [3.961, 5.098, 9.868], [0.84, 8.974, 7.599], [9.658, 7.348, 8.999], [9.82, 1.981, 8.127], [0.315, 0.647, 6.107], [0.179, 9.29, 10.281], [5.934, 2.507, 5.701], [5.158, 8.145, 8.466], [2.854, 10.376, 11.848], [8.864, 1.317, 10.227], [3.125, 1.18, 9.183], [3.304, 1.352, 12.403], [5.305, 6.587, 8.084], [0.154, 3.236, 13.495], [7.894, 6.068, 7.603], [4.648, 5.232, 11.331], [7.062, 10.428, 5.656], [6.54, 3.204, 9.5], [6.581, 5.103, 5.544], [7.075, 1.338, 7.854], [5.059, 8.904, 5.418], [7.426, 7.683, 5.583], [5.078, 8.348, 10.044], [4.305, 6.673, 11.951], [6.35, 0.803, 10.484], [7.336, 4.141, 10.594], [0.003, 4.905, 6.131], [1.467, 10.311, 6.88], [2.9, 5.617, 5.925], [6.392, 8.9, 7.723], [5.436, 4.038, 6.009], [4.03, 3.896, 12.094], [6.312, 8.467, 12.419], [5.833, 4.961, 14.331], [0.161, 3.307, 5.977], [8.515, 2.015, 5.805], [6.254, 5.241, 11.105], [1.35, 10.084, 12.398], [9.196, 10.122, 12.415], [2.796, 2.5, 10.116], [6.03, 6.39, 15.048], [6.02, 1.697, 9.226], [7.073, 1.446, 6.235], [10.377, 5.223, 7.73], [4.625, 1.343, 8.433], [3.629, 8.592, 6.089], [8.582, 4.938, 9.829], [6.535, 8.962, 6.084], [9.963, 1.967, 6.507], [4.356, 5.309, 8.348], [1.436, 3.221, 12.424], [9.2, 5.596, 5.41], [2.837, 2.782, 11.76], [2.985, 10.445, 10.217], [4.955, 8.17, 11.677], [9.02, 9.895, 8.33], [1.372, 5.433, 5.457], [4.016, 4.548, 5.338], [2.956, 5.472, 7.55], [5.168, 4.098, 7.624], [2.117, 0.875, 7.954], [0.659, 2.654, 14.999], [3.246, 7.139, 5.517], [9.157, 5.873, 8.582], [6.139, 3.567, 17.146], [4.372, 7.486, 22.662], [6.525, 0.847, 13.412], [0.874, 10.301, 22.617], [6.174, 10.167, 18.467], [4.384, 9.074, 18.981], [0.874, 3.681, 21.127], [4.374, 8.932, 21.14], [7.422, 7.094, 14.621], [6.126, 5.096, 20.646], [2.642, 5.407, 18.512], [7.842, 6.367, 18.502], [7.567, 3.196, 11.893], [4.373, 3.68, 21.13], [2.24, 1.618, 17.597], [2.721, 9.224, 16.916], [6.126, 10.346, 20.656], [0.873, 5.046, 22.602], [7.871, 10.3, 22.617], [7.876, 5.047, 22.602], [2.624, 5.094, 20.646], [7.915, 3.891, 19.05], [10.368, 7.83, 12.619], [2.792, 10.41, 18.505], [7.871, 2.242, 22.658], [8.238, 9.822, 15.046], [7.871, 7.487, 22.661], [4.293, 3.942, 18.991], [6.123, 6.342, 22.232], [7.918, 1.151, 11.958], [4.372, 2.24, 22.66], [0.874, 8.934, 21.143], [0.874, 3.058, 17.009], [8.07, 2.762, 17.303], [2.624, 2.566, 20.845], [9.624, 7.82, 20.851], [7.874, 8.933, 21.141], [9.622, 10.346, 20.661], [6.161, 5.252, 18.482], [6.123, 7.819, 20.85], [2.623, 10.347, 20.658], [9.623, 6.341, 22.232], [9.622, 1.099, 22.242], [2.623, 6.342, 22.232], [2.655, 6.73, 16.936], [9.534, 5.435, 18.605], [0.874, 2.242, 22.657], [9.499, 10.352, 18.473], [6.123, 1.095, 22.239], [7.641, 1.039, 18.23], [0.988, 7.967, 17.096], [5.793, 9.33, 16.723], [4.454, 6.454, 18.697], [0.903, 3.983, 18.94], [4.525, 2.15, 15.426], [10.177, 9.575, 16.787], [9.622, 2.567, 20.847], [4.378, 10.298, 22.614], [4.62, 1.052, 18.378], [4.374, 5.046, 22.603], [2.663, 4.086, 16.938], [0.722, 6.599, 18.602], [9.933, 1.619, 17.43], [4.391, 7.79, 17.057], [9.624, 5.094, 20.645], [6.122, 2.567, 20.846], [7.872, 3.682, 21.128], [2.624, 7.82, 20.85], [10.493, 6.998, 15.797], [4.168, 2.692, 17.304], [2.623, 1.097, 22.24], [7.931, 9.162, 19.01], [0.874, 7.487, 22.661], [5.855, 6.221, 16.681], [9.482, 6.623, 14.063], [0.908, 9.454, 18.989], [6.334, 9.216, 14.378], [9.649, 0.567, 14.94], [7.916, 2.225, 15.404], [10.005, 4.674, 13.604], [9.58, 4.2, 16.997], [6.068, 2.831, 14.277], [9.608, 2.019, 13.119], [4.875, 7.577, 14.954]]}, "structure_after_r2SCAN": {"cell_angstrom": [10.5, 10.5, 28.0], "elements": "O Si Si O Si Si O O O O O O O O Si Si O Si O O Si O Si O O O O O O O O O Si Si Si Si O Si O O O O O O O O O Si Si Si O O Si O Si Si Si O O Si O Si O O O O O O O O Si O O O O Hf O Hf Hf O O Hf O O Hf O O O O O O O O O Hf O O O O Hf Hf O Hf Hf Hf O O Hf O Hf O O Hf Hf Hf O Hf O Hf Hf O Hf O O O O O O O O O O O O Hf O O Hf O O Hf Hf O O O Yb O Yb Ce O O O Ce O O", "tags": "00111101010010011110101010000111100000111001111110000100010111100000100121211221211121122222111212121221122221222221121211111112212111122221121211111111111", "positions_angstrom": [[3.792, 8.636, 7.725], [7.759, 6.128, 5.992], [8.766, 0.888, 8.673], [3.873, 9.233, 12.3], [10.204, 8.84, 8.779], [10.555, 9.274, 11.851], [2.529, 9.743, 5.796], [3.994, 5.157, 9.883], [0.84, 8.974, 7.599], [9.647, 7.353, 8.997], [9.82, 1.981, 8.127], [0.315, 0.647, 6.107], [0.185, 9.35, 10.218], [5.934, 2.507, 5.701], [5.158, 8.145, 8.466], [2.898, 10.409, 11.835], [8.895, 1.179, 10.175], [3.136, 1.186, 9.166], [3.331, 1.39, 12.38], [5.305, 6.587, 8.084], [0.32, 3.281, 13.37], [7.894, 6.068, 7.603], [4.725, 5.276, 11.33], [7.062, 10.428, 5.656], [6.576, 3.207, 9.482], [6.581, 5.103, 5.544], [7.075, 1.338, 7.854], [5.059, 8.904, 5.418], [7.426, 7.683, 5.583], [5.076, 8.366, 10.038], [4.415, 6.709, 11.981], [6.372, 0.84, 10.512], [7.379, 4.146, 10.564], [0.003, 4.905, 6.131], [1.467, 10.311, 6.88], [2.9, 5.617, 5.925], [6.392, 8.9, 7.723], [5.436, 4.038, 6.009], [4.156, 3.908, 12.055], [6.399, 8.587, 12.334], [6.07, 5.089, 14.107], [0.161, 3.307, 5.977], [8.515, 2.015, 5.805], [6.324, 5.262, 11.064], [1.381, 10.133, 12.376], [9.261, 10.102, 12.406], [2.881, 2.531, 10.07], [6.313, 6.488, 14.857], [6.019, 1.704, 9.236], [7.073, 1.446, 6.235], [10.377, 5.223, 7.73], [4.625, 1.343, 8.433], [3.629, 8.592, 6.089], [8.631, 4.92, 9.817], [6.535, 8.962, 6.084], [9.963, 1.967, 6.507], [4.356, 5.309, 8.348], [1.553, 3.359, 12.28], [9.2, 5.596, 5.41], [2.955, 2.828, 11.701], [3.0, 10.462, 10.207], [5.01, 8.225, 11.678], [9.008, 9.868, 8.231], [1.372, 5.433, 5.457], [4.016, 4.548, 5.338], [2.956, 5.472, 7.55], [5.168, 4.098, 7.624], [2.117, 0.875, 7.954], [0.931, 2.698, 14.828], [3.246, 7.139, 5.517], [9.157, 5.873, 8.582], [6.597, 3.648, 16.916], [4.842, 7.636, 22.43], [6.772, 0.904, 13.44], [1.344, 10.45, 22.385], [6.635, 10.281, 18.264], [4.841, 9.2, 18.781], [1.344, 3.83, 20.895], [4.844, 9.082, 20.908], [7.72, 7.182, 14.458], [6.596, 5.245, 20.414], [3.078, 5.528, 18.306], [8.286, 6.463, 18.216], [7.658, 3.198, 11.857], [4.843, 3.83, 20.898], [2.694, 1.741, 17.409], [3.182, 9.341, 16.739], [6.596, 10.495, 20.424], [1.343, 5.196, 22.37], [8.342, 10.45, 22.385], [8.346, 5.197, 22.37], [3.094, 5.244, 20.414], [8.371, 4.025, 18.833], [10.529, 7.822, 12.476], [3.259, 10.542, 18.299], [8.341, 2.392, 22.426], [8.596, 9.864, 15.047], [8.341, 7.637, 22.429], [4.759, 4.07, 18.773], [6.593, 6.492, 22.0], [8.036, 1.161, 11.912], [4.842, 2.39, 22.428], [1.344, 9.084, 20.911], [1.31, 3.16, 16.823], [8.54, 2.872, 17.133], [3.094, 2.716, 20.613], [10.094, 7.969, 20.619], [8.344, 9.083, 20.909], [10.092, 10.496, 20.429], [6.602, 5.362, 18.256], [6.593, 7.969, 20.617], [3.093, 10.496, 20.426], [10.093, 6.491, 22.0], [10.092, 1.249, 22.009], [3.093, 6.492, 22.0], [3.081, 6.854, 16.771], [9.987, 5.561, 18.375], [1.344, 2.392, 22.425], [9.956, 10.481, 18.279], [6.593, 1.245, 22.007], [8.092, 1.124, 17.975], [1.443, 8.099, 16.929], [6.22, 9.418, 16.547], [4.896, 6.57, 18.52], [1.355, 4.113, 18.724], [4.88, 2.29, 15.264], [10.676, 9.745, 16.593], [10.093, 2.717, 20.615], [4.848, 10.448, 22.382], [5.077, 1.154, 18.146], [4.845, 5.196, 22.371], [3.082, 4.202, 16.746], [1.158, 6.723, 18.409], [10.393, 1.772, 17.361], [4.804, 7.908, 16.912], [10.094, 5.244, 20.413], [6.592, 2.717, 20.614], [8.342, 3.831, 20.896], [3.094, 7.97, 20.618], [10.895, 7.136, 15.667], [4.584, 2.81, 17.134], [3.093, 1.247, 22.008], [8.392, 9.291, 18.801], [1.344, 7.636, 22.429], [6.202, 6.282, 16.483], [9.762, 6.673, 14.011], [1.373, 9.561, 18.778], [6.704, 9.301, 14.292], [10.002, 0.605, 14.76], [8.387, 2.302, 15.255], [10.108, 4.686, 13.549], [10.043, 4.31, 16.79], [6.49, 2.978, 14.227], [9.813, 2.047, 12.935], [5.193, 7.7, 14.821]]}, "run_times": ["melt and quench of 2 cells with the learned potential PET-MAD, 64 runs (155 atoms): 1,972 to 4,486 s each on 4 vCPUs (AMD EPYC, Intel Xeon).", "r²SCAN relaxation in VASP, 128 runs (155 atoms): 1,279 to 12,850 s each on 16 vCPUs (AMD EPYC, Intel Xeon).", "HSE06 single point in VASP, 4 runs (155 atoms): 1,274 to 2,523 s each on 16 vCPUs (AMD EPYC, Intel Xeon)."]}